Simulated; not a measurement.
{"formula": "Cs3Mg2PaS6", "space_group": "C2/m", "property": "effective masses", "method": {"name": "r²SCAN+rVV10 without spin–orbit coupling or phonons, as the bare bands' conductivity masses, averaged over each edge's carriers at 300 K", "program": "The DFT code and BoltzTraP2 26.3.1"}, "notes": ["A carrier's mass is the harmonic mean over directions.", "The distance to the next band is the least at one k-point, among the states within 0.1 eV of the edge.", "A density-of-states mass gives the effective density of states at 300 K, and can lie under the conductivity mass where a band isn't parabolic.", "Values are capped at 50 mₑ. A heavier mass is only rough, and the interpolation's noise can make it far too light.", "In reality an actinide's 5f bands are much changed by spin–orbit coupling and by correlation, which are left out, so the figures for any edge that is made of them are only a rough guide.", "Coordinates of k are in the reciprocal axes of the conventional cell.", "The remaining notes are on the crystal's structure and ground state.", "Few compounds of Pa have been made, so a missing competing phase is likelier than usual.", "The gap in r²SCAN+rVV10 is typically 20 to 30% too narrow, by our tests.", "With spin–orbit coupling a gap in r²SCAN+rVV10 is usually too narrow, so it needn't be nearer the real one than the gap without."], "caution": "Some of these results are doubtful; see the notes after them.", "values": {"electron_mass_mₑ": "over 50", "electron_masses_by_direction_mₑ": {"at 10° from [101]": 44, "along b": "over 50", "at 2° from [10−1]": "over 50"}, "electron_density_of_states_mass_mₑ": 22, "effective_density_of_conduction_states_at_300_K_per_cm3": 2.6e+21, "conduction_bottom_at": "zone-boundary point k = (0, 1, 0.5)", "distance_to_the_next_conduction_band_eV": 0.19, "hole_mass_mₑ": 1.7, "hole_masses_by_direction_mₑ": {"along b": 1.1, "at 14° from the normal to the bc plane": 1.7, "at 14° from c": 3.2}, "hole_density_of_states_mass_mₑ": 3.9, "effective_density_of_valence_states_at_300_K_per_cm3": 2e+20, "valence_top_at": "near k = (0.15, 1, 0.38)", "distance_to_the_next_valence_band_eV": 0.06}, "structure": {"cell": {"a": 6.796, "b": 11.783, "c": 8.307, "beta": 105.76}, "sites": [["Cs", "2a", 0, 0, 0], ["Cs", "4g", 0, 0.33, 0], ["Mg", "4h", 0, 0.1665, 0.5], ["Pa", "2d", 0, 0.5, 0.5], ["S", "4i", 0.2283, 0, 0.6788], ["S", "8j", 0.2251, 0.3343, 0.677]], "relaxed_in": "r²SCAN+rVV10", "starting_structure": "a calculated one from the Alexandria database"}, "ground_state": {"method": "r²SCAN+rVV10", "program": "dft", "energy_above_hull_meV_per_atom": 19, "magnetic_order": "none"}, "notes_on_the_results": {"notes": ["Electrons, whose edge lies at the zone-boundary point k = (0, 1, 0.5): 44.1 mₑ at 10° from [101], 82 along b and 140 at 2° from [10−1], with a harmonic mean of 71. Their density-of-states mass, with all bands and valleys, is 21.8 mₑ. At the edge's own wavevector, the next band lies 0.23 eV higher. Among the states within 0.1 eV of the edge, that vertical distance falls to about 0.19 eV.", "The valence band comes within 0.02 eV of its top at the zone-boundary point k = (0, 1, 0.5) too."], "on_the_method": {"known_error": "We have no test on bands as narrow as its electrons', whose masses depend strongly on the functional, and whose real carriers often hop as small polarons."}}, "run_times": {"this_property": ["r²SCAN+rVV10 single point with band energies, 5 runs (12 atoms, 30 k-points): from 8 s (bands at 320 k-points) to 17 s (bands at 277 k-points) on 16 vCPUs, summing to 57 s.", "r²SCAN+rVV10 single point with band energies (12 atoms, 30 k-points, bands at 2 k-points): 13 s on 4 vCPUs (Intel Xeon).", "BoltzTraP2, band interpolation and Boltzmann transport (12 atoms, 10 bands, 572 irreducible k-points): 7 s on 4 vCPUs (Intel Xeon).", "Together these used 17 vCPU-minutes."]}}